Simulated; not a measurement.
{"formula": "NH4NaSO4·2H2O", "space_group": "P2_12_12_1", "property": "Bader charges", "method": {"name": "r²SCAN+rVV10, with Bader's analysis of the density", "program": "our DFT code", "known_error": "In our tests on over 100 crystals, our DFT code's and VASP's mean charges of an element differed by 0.01 e in the median, and by about 0.3 e at most, in perchlorates, where our DFT code's match a calculation with all the electrons."}, "notes": ["Sites are numbered by element in the order of the structure's list, and are given only where an element's atoms differ by 0.05 e or more.", "A Bader charge is not an oxidation state: in a salt it's usually smaller, and in an alloy it also counts how the atoms share the space.", "Our own script averages the atoms' charges, and gives any maximum of the density on a bond between two like atoms of a non-metal or metalloid to those atoms.", "The remaining notes are on the crystal's structure and ground state.", "The gap in r²SCAN+rVV10 is typically 20 to 30% too narrow, by our tests."], "values": {"mean_charges_e": {"Na": 0.9, "N": -1.2, "H": 0.57, "S": 4.07, "O": -1.38}, "charges_of_unlike_sites_e": {"H1": 0.51, "H2": 0.62, "H3": 0.64, "H4": 0.51, "H5": 0.62, "H6": 0.63, "H7": 0.51, "H8": 0.51, "O1": -1.43, "O2": -1.43, "O3": -1.45, "O4": -1.29, "O5": -1.43, "O6": -1.29}, "mean_basin_volumes_Å3": {"Na": 8.4, "N": 16.6, "H": 2.1, "S": 3.6, "O": 18.3}}, "structure": {"cell": {"a": 6.193, "b": 8.011, "c": 12.637}, "sites": [["Na", "4a", 0.0813, 0.2315, 0.4873], ["N", "4a", 0.1361, 0.1451, 0.1568], ["H", "4a", 0.0011, 0.2203, 0.1582], ["H", "4a", 0.1268, 0.6001, 0.824], ["H", "4a", 0.1601, 0.4724, 0.9133], ["H", "4a", 0.1407, 0.0665, 0.2215], ["H", "4a", 0.2065, 0.7676, 0.1981], ["H", "4a", 0.2675, 0.5934, 0.1527], ["H", "4a", 0.1385, 0.0769, 0.0876], ["H", "4a", 0.2661, 0.2253, 0.1578], ["S", "4a", 0.1235, 0.1071, 0.884], ["O", "4a", 0.0731, 0.5828, 0.6828], ["O", "4a", 0.1087, 0.2668, 0.9403], ["O", "4a", 0.1406, 0.9677, 0.9607], ["O", "4a", 0.1718, 0.592, 0.8977], ["O", "4a", 0.1833, 0.8939, 0.3133], ["O", "4a", 0.1955, 0.6985, 0.1347]], "relaxed_in": "r²SCAN+rVV10", "starting_structure": "a measured one from the Crystallography Open Database"}, "ground_state": {"method": "r²SCAN+rVV10", "program": "our DFT code", "energy_above_hull_meV_per_atom": 1, "magnetic_order": "none"}, "notes_on_the_results": {"notes": ["The remaining notes are on the crystal's structure and ground state.", "Its volume ends 5% smaller than in the measured structure from which it began. The calculation leaves out thermal and zero-point expansion."]}, "run_times": {"this_property": ["Our DFT code, r²SCAN+rVV10 single point with Bader charges (68 atoms, 72 k-points): 47 s on 16 vCPUs (AMD EPYC)."]}}